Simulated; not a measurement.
{"formula": "La5Ru19P12", "space_group": "P-62m", "property": "relaxed structure and formation energy", "method": {"name": "r²SCAN", "program": "dft", "known_error": "On compounds other than oxides and halides in our tests, it missed measured formation enthalpies by 0.06 eV per atom and volumes by 1.6% on average. Its competing phases and elements may have used any of our builds. Put on one zero, their energies agreed within 0.13 meV per atom in nine of ten, but about one magnetic run in fifty ended in another state."}, "notes": ["A learned potential took the relaxation's first steps, and DFT finished it. No distortion of lower symmetry was looked for, except any that an order of spins or orbitals brings, so the crystal may be unstable against one.", "The hull is built from a list of measured and predicted phases of these elements, in the same method. Most of those were relaxed by a learned potential and then loosely by DFT, which in a few left the potential's cell as it was.", "In our tests the cohesive energies of 22 transition metals missed by 0.4 eV per atom on average, and a compound carries its elements' errors in proportion.", "The states at the Fermi level are averaged over about 0.1 eV.", "A label such as La1 counts that element's sites, in the structure's order.", "The formation energy is relative to double hcp La, hcp Ru and black P (measured enthalpies usually start from red P or else from white P, which lies higher).", "Our list of phases has no other structure of this formula, so none was compared."], "values": {"formation_energy_eV_per_atom": -0.892, "energy_above_hull_meV_per_atom": 4, "cohesive_energy_eV_per_atom": 5.89, "band_gap_eV": 0.0, "states_at_fermi_level_per_eV_per_atom": 0.48, "unenhanced_sommerfeld_coefficient_mJ_per_K2_per_mol_of_atoms": 1.12, "density_g_per_cm3": 8.92, "volume_Å3_per_atom": 15.44, "magnetic_order": "none", "dimensions_of_bonding": 3, "is_polar": false, "nearest_neighbours_Å": {"Ru–P": 2.25, "La–P": 3.03, "La–Ru": 3.07}, "neighbours": {"La1": "6 P at 3.03 Å and 9 Ru (3 at 3.14 and 6 at 3.18 Å) [LaP₆ trigonal prism; 3 more P at 3.96 Å]", "La2": "10 Ru at 3.07 to 3.40 Å, 6 P (4 at 3.10 and 2 at 3.17 Å) and 4 La (2 at 4.01 and 2 at 4.03 Å) [LaP₆ trigonal prism; 2 more P at 3.76 Å]", "Ru1": "3 P at 2.40 Å and 6 La at 3.07 Å [RuP₃ trigonal plane]", "Ru2": "5 P (1 at 2.25 and 4 at 2.83 Å) and 8 Ru (4 at 2.84 and 4 at 2.90 Å) [1 more P at 3.21 Å]", "Ru3": "4 P (2 at 2.27 and 2 at 2.35 Å), 6 Ru (2 at 2.84 and 4 at 2.85 Å) and 2 La at 3.17 Å [RuP₄ tetrahedron, angles 107 to 118°]", "Ru4": "4 P (1 at 2.36, 2 at 2.40 and 1 at 2.44 Å), 5 Ru (1 at 2.84 and 4 at 2.85 Å) and 3 La (1 at 3.14 and 2 at 3.18 Å) [RuP₄ tetrahedron, angles 103 to 118°]", "Ru5": "4 P (1 at 2.34, 1 at 2.39 and 2 at 2.51 Å), 5 Ru (1 at 2.71, 2 at 2.85 and 2 at 2.90 Å) and 3 La (2 at 3.18 and 1 at 3.40 Å) [RuP₄ tetrahedron]", "P1": "7 Ru (1 at 2.25, 2 at 2.44 and 4 at 2.51 Å) and 2 La at 3.17 Å", "P2": "5 Ru (2 at 2.35, 2 at 2.36 and 1 at 2.40 Å) and 4 La at 3.10 Å", "P3": "7 Ru (5 at 2.27 to 2.40 and 2 at 2.83 Å) and 2 La at 3.03 Å"}, "lowest_mixture_of_other_formulas": [{"formula": "LaRu2P2", "space_group": "I4/mmm", "share_of_atoms": 0.509, "formation_energy_eV_per_atom": -1.155, "structure_is_from": "the Materials Project"}, {"formula": "La2Ru12P7", "space_group": "P-6", "share_of_atoms": 0.389, "formation_energy_eV_per_atom": -0.792, "structure_is_from": "Alexandria"}, {"formula": "Ru", "share_of_atoms": 0.102}], "energy_above_that_mixture_meV_per_atom": 4}, "structure": {"cell": {"a": 12.625, "c": 4.026}, "sites": [["La", "2c", "1/3", "2/3", 0], ["La", "3g", 0.1832, 0, 0.5], ["Ru", "1a", 0, 0, 0], ["Ru", "3f", 0.5554, 0, 0], ["Ru", "3g", 0.7138, 0, 0.5], ["Ru", "6j", 0.1848, 0.8057, 0], ["Ru", "6k", 0.1237, 0.4919, 0.5], ["P", "3f", 0.3774, 0, 0], ["P", "3f", 0.81, 0, 0], ["P", "6k", 0.1708, 0.6965, 0.5]], "relaxed_in": "r²SCAN", "before_relaxation": {"source": "a calculated one from the Materials Project", "space_group": "P-62m", "cell": {"a": 12.692, "c": 4.035}, "sites": [["La", "2c", "1/3", "2/3", 0], ["La", "3g", 0.1836, 0, 0.5], ["Ru", "1a", 0, 0, 0], ["Ru", "3f", 0.5549, 0, 0], ["Ru", "3g", 0.7147, 0, 0.5], ["Ru", "6j", 0.1842, 0.806, 0], ["Ru", "6k", 0.1246, 0.4907, 0.5], ["P", "3f", 0.3759, 0, 0], ["P", "3f", 0.8115, 0, 0], ["P", "6k", 0.1691, 0.6941, 0.5]]}}, "notes_on_the_results": {"notes": ["Through its 6 P, La1 shares faces with 2 La, edges with 12 Ru, and corners with 18 Ru. Through its 6 P, La2 shares faces with 2 La, edges with 2 La and 10 Ru, and corners with 4 La (La–P–La 133°) and 14 Ru. Through its 3 to 5 P, each Ru shares edges with 2 to 6 La and 0 to 10 Ru, and corners with 0 to 8 La and 8 to 14 Ru (Ru–P–Ru 106 to 149°).", "The relaxed crystal is itself among the listed phases, one from the Materials Project, and the Materials Project or the COD lists a sample in its space group.", "No lower state came from starting with parallel or opposed spins."]}, "run_times": {"relaxation_and_ground_state": ["The learned potential PET-MAD, first guess at the structure, which DFT may not use (36 atoms): 11 s on 4 vCPUs (Intel Xeon).", "r²SCAN single point, 11 runs (36 atoms): from 75 s to 5.2 min (both of those: 81 k-points, spin-polarised, light settings) on 4 vCPUs, summing to 29 min.", "r²SCAN single point, 2 runs (spin-polarised, light settings): 30 s (36 atoms, 81 k-points) and 6.0 min (72 atoms, 80 k-points) on 16 vCPUs (AMD EPYC).", "r²SCAN relaxation (36 atoms, 81 k-points, 5 steps): 36 s on 16 vCPUs (AMD EPYC).", "r²SCAN single point with band energies (36 atoms, 160 k-points, bands at 66 k-points): 5 s on one H100 GPU.", "Together these used 3.8 vCPU-hours and 5 s of an H100."]}}